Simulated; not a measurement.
{"material": "amorphous Ba₀.₈Hf₀.₂O₁.₂ on 4H-SiC", "family": "amorphous insulators on GaN and silicon carbide", "design": {"channel": "4H-SiC", "host": "Ba", "guest": "Hf", "share": 0.2, "nitrogen": 0}, "what": "one periodic stack of amorphous Ba₀.₈Hf₀.₂O₁.₂ and 4H-SiC(0001), with two interfaces", "formula": "Ba32Hf8C120H24O60Si120", "method": "Quenched from the melt with the learned potential PET-MAD, and partly relaxed in r²SCAN with the channel's inner planes held. The barriers use this stack's line-up, HSE06 edges for the channel, and dielectric-dependent PBE0 edges for the vibrating glass. The channel is two mirrored halves, whose backs are capped with hydrogen and face each other across a gap.", "check_against_measurements": {"summary": "Barriers for holes were compared with 18 photoemission values from three groups, mostly of simple oxides on GaN. A change of insulator within one group's values was 0.63 eV off, against 1.03 eV for predicting no change, but among the metal oxides alone it was hardly better than predicting no change. Barriers for electrons failed the same check (1.6 eV off, no better than no change), and oxynitrides, the interface's own dipole and the other properties are unchecked.", "properties": {"barrier for holes": {"bar": "missed, with an error in a change of 0.63 eV, where 0.5 was allowed and predicting no change gives 1.03", "least_change_taken_as_resolved": "0.65 eV"}}, "failed": {"barrier for electrons": "an error in a change of 1.63 eV, against a bar of 0.50 and 1.60 for predicting no change"}}, "known_limit": "Against 12 measured cases on GaN and SiC, ten of this method's conduction edges were within about 0.8 eV, as often high as low. MgO's was about 3 eV too low, and that of an oxide of Al and Ti 1.5 eV too high. So a change in the barrier for electrons between insulators was no better than predicting none.", "caveats": ["By our own rule, a cell is partly crystallised if its cations' strongest Bragg peak is over half a perfect crystal's. Glassy ones have 0.15 to 0.4 of it, and some lie between.", "The hybrid's gaps of these glasses can miss those of real films by about 2 eV either way. Silica's is 9.9 eV against a measured 8.9 (Afanas'ev and Stesmans, 2000), and MgO's barriers on GaN are 2.3 eV for holes and 0.1 for electrons, against a measured 1.2 and 2.8 (Supardan and colleagues, 2019)."], "quench_ps": 13.8, "partly_crystallised": false, "strongest_bragg_peak_of_the_cations": 0.267, "barriers_ev": {"electrons": -0.471, "holes": 1.556}, "r2scan_gap_at_one_k_point_ev": 1.654, "largest_force_left_ev_angstrom": 0.316, "structure_from_learned_potential": {"lattice_angstrom": [[9.228, 5.328, 0.0], [-9.228, 5.328, 0.0], [0.0, 0.0, 51.259]], "sites_fractional": [["Si", 0.9896, 0.4933, 0.535], ["Si", 0.1577, 0.8253, 0.5369], ["Si", 0.0018, 0.0033, 0.5365], ["Si", 0.167, 0.3409, 0.5359], ["Si", 0.3348, 0.6689, 0.5364], ["Si", 0.3318, 0.1646, 0.5368], ["Si", 0.4989, 0.5009, 0.5352], ["Si", 0.6668, 0.838, 0.5355], ["Si", 0.4967, 0.9976, 0.5344], ["Si", 0.6646, 0.3327, 0.5229], ["Si", 0.8288, 0.6691, 0.5354], ["Si", 0.8382, 0.1696, 0.5352], ["C", 0.1623, 0.662, 0.5236], ["C", 0.329, 0.9967, 0.5236], ["C", 0.1686, 0.1706, 0.5238], ["C", 0.3346, 0.503, 0.5227], ["C", 0.4998, 0.8349, 0.5224], ["C", 0.4964, 0.3312, 0.522], ["C", 0.6643, 0.6695, 0.5228], ["C", 0.8347, 0.0024, 0.5229], ["C", 0.667, 0.1651, 0.5223], ["C", 0.8301, 0.503, 0.521], ["C", 0.9976, 0.8337, 0.5232], ["C", 0.998, 0.3331, 0.522], ["Si", 0.1664, 0.6658, 0.4865], ["Si", 0.3312, 0.9983, 0.4863], ["Si", 0.1667, 0.167, 0.4865], ["Si", 0.3334, 0.5011, 0.4861], ["Si", 0.4993, 0.8327, 0.4858], ["Si", 0.4973, 0.3329, 0.4846], ["Si", 0.6662, 0.6681, 0.486], ["Si", 0.8343, 0.0004, 0.486], ["Si", 0.667, 0.1647, 0.4845], ["Si", 0.8347, 0.5026, 0.4843], ["Si", 0.9997, 0.8339, 0.4863], ["Si", 0.0005, 0.3331, 0.4857], ["C", 0.1667, 0.5, 0.4733], ["C", 0.3333, 0.8333, 0.4733], ["C", 0.1667, 1.0, 0.4733], ["C", 0.3333, 0.3333, 0.4733], ["C", 0.5, 0.6667, 0.4733], ["C", 0.5, 0.1667, 0.4733], ["C", 0.6667, 0.5, 0.4733], ["C", 0.8333, 0.8333, 0.4733], ["C", 0.6667, 1.0, 0.4733], ["C", 0.8333, 0.3333, 0.4733], ["C", 0.0, 0.6667, 0.4733], ["C", 0.0, 0.1667, 0.4733], ["Si", 0.1667, 0.5, 0.4364], ["Si", 0.3333, 0.8333, 0.4364], ["Si", 0.1667, 1.0, 0.4364], ["Si", 0.3333, 0.3333, 0.4364], ["Si", 0.5, 0.6667, 0.4364], ["Si", 0.5, 0.1667, 0.4364], ["Si", 0.6667, 0.5, 0.4364], ["Si", 0.8333, 0.8333, 0.4364], ["Si", 0.6667, 1.0, 0.4364], ["Si", 0.8333, 0.3333, 0.4364], ["Si", 0.0, 0.6667, 0.4364], ["Si", 0.0, 0.1667, 0.4364], ["C", 0.1667, 0.6667, 0.4241], ["C", 0.3333, 0.0, 0.4241], ["C", 0.1667, 0.1667, 0.4241], ["C", 0.3333, 0.5, 0.4241], ["C", 0.5, 0.8333, 0.4241], ["C", 0.5, 0.3333, 0.4241], ["C", 0.6667, 0.6667, 0.4241], ["C", 0.8333, 0.0, 0.4241], ["C", 0.6667, 0.1667, 0.4241], ["C", 0.8333, 0.5, 0.4241], ["C", 0.0, 0.8333, 0.4241], ["C", 0.0, 0.3333, 0.4241], ["Si", 0.1667, 0.6667, 0.3873], ["Si", 0.3333, 0.0, 0.3873], ["Si", 0.1667, 0.1667, 0.3873], ["Si", 0.3333, 0.5, 0.3873], ["Si", 0.5, 0.8333, 0.3873], ["Si", 0.5, 0.3333, 0.3873], ["Si", 0.6667, 0.6667, 0.3873], ["Si", 0.8333, 0.0, 0.3873], ["Si", 0.6667, 0.1667, 0.3873], ["Si", 0.8333, 0.5, 0.3873], ["Si", 0.0, 0.8333, 0.3873], ["Si", 0.0, 0.3333, 0.3873], ["C", 1.0, 0.5, 0.3751], ["C", 0.1667, 0.8333, 0.3751], ["C", 0.0, 0.0, 0.3751], ["C", 0.1667, 0.3333, 0.3751], ["C", 0.3333, 0.6667, 0.3751], ["C", 0.3333, 0.1667, 0.3751], ["C", 0.5, 0.5, 0.3751], ["C", 0.6667, 0.8333, 0.3751], ["C", 0.5, 1.0, 0.3751], ["C", 0.6667, 0.3333, 0.3751], ["C", 0.8333, 0.6667, 0.3751], ["C", 0.8333, 0.1667, 0.3751], ["Si", 1.0, 0.5, 0.3381], ["Si", 0.1667, 0.8333, 0.3381], ["Si", 0.0, 0.0, 0.3381], ["Si", 0.1667, 0.3333, 0.3381], ["Si", 0.3333, 0.6667, 0.3381], ["Si", 0.3333, 0.1667, 0.3381], ["Si", 0.5, 0.5, 0.3381], ["Si", 0.6667, 0.8333, 0.3381], ["Si", 0.5, 1.0, 0.3381], ["Si", 0.6667, 0.3333, 0.3381], ["Si", 0.8333, 0.6667, 0.3381], ["Si", 0.8333, 0.1667, 0.3381], ["C", 0.1667, 0.6667, 0.3258], ["C", 0.3333, 0.0, 0.3258], ["C", 0.1667, 0.1667, 0.3258], ["C", 0.3333, 0.5, 0.3258], ["C", 0.5, 0.8333, 0.3258], ["C", 0.5, 0.3333, 0.3258], ["C", 0.6667, 0.6667, 0.3258], ["C", 0.8333, 0.0, 0.3258], ["C", 0.6667, 0.1667, 0.3258], ["C", 0.8333, 0.5, 0.3258], ["C", 0.0, 0.8333, 0.3258], ["C", 0.0, 0.3333, 0.3258], ["H", 0.1667, 0.6667, 0.305], ["H", 0.3333, 0.0, 0.305], ["H", 0.1667, 0.1667, 0.305], ["H", 0.3333, 0.5, 0.305], ["H", 0.5, 0.8333, 0.305], ["H", 0.5, 0.3333, 0.305], ["H", 0.6667, 0.6667, 0.305], ["H", 0.8333, 0.0, 0.305], ["H", 0.6667, 0.1667, 0.305], ["H", 0.8333, 0.5, 0.305], ["H", 0.0, 0.8333, 0.305], ["H", 0.0, 0.3333, 0.305], ["Si", 0.0004, 0.499, 0.9988], ["Si", 0.1642, 0.832, 0.9965], ["Si", 0.0019, 0.003, 0.9982], ["Si", 0.1688, 0.3367, 0.9991], ["Si", 0.3352, 0.6705, 0.9987], ["Si", 0.3327, 0.1777, 0.9988], ["Si", 0.5019, 0.5013, 0.0115], ["Si", 0.6704, 0.8341, 0.9978], ["Si", 0.5007, 0.0021, 0.0075], ["Si", 0.6618, 0.328, 0.9993], ["Si", 0.8264, 0.6558, 0.998], ["Si", 0.8346, 0.1666, 0.9975], ["C", 0.1686, 0.6691, 0.0112], ["C", 0.332, 0.0038, 0.0105], ["C", 0.1663, 0.1691, 0.0123], ["C", 0.3349, 0.504, 0.013], ["C", 0.5026, 0.8346, 0.0118], ["C", 0.5005, 0.3333, 0.0138], ["C", 0.6691, 0.6696, 0.0129], ["C", 0.833, 0.9998, 0.0111], ["C", 0.669, 0.167, 0.0128], ["C", 0.8304, 0.4949, 0.0118], ["C", 0.9969, 0.8297, 0.0102], ["C", 0.0003, 0.3326, 0.0116], ["Si", 0.1664, 0.6673, 0.0482], ["Si", 0.3313, 0.0002, 0.049], ["Si", 0.1656, 0.1667, 0.0487], ["Si", 0.3315, 0.5003, 0.0501], ["Si", 0.5008, 0.8333, 0.0494], ["Si", 0.5, 0.3321, 0.0504], ["Si", 0.6695, 0.6692, 0.05], ["Si", 0.8338, 0.0005, 0.0481], ["Si", 0.6689, 0.1677, 0.0497], ["Si", 0.8335, 0.4995, 0.0485], ["Si", 0.9994, 0.8319, 0.0477], ["Si", 0.9996, 0.3323, 0.0483], ["C", 0.1667, 0.5, 0.0613], ["C", 0.3333, 0.8333, 0.0613], ["C", 0.1667, 1.0, 0.0613], ["C", 0.3333, 0.3333, 0.0613], ["C", 0.5, 0.6667, 0.0613], ["C", 0.5, 0.1667, 0.0613], ["C", 0.6667, 0.5, 0.0613], ["C", 0.8333, 0.8333, 0.0613], ["C", 0.6667, 1.0, 0.0613], ["C", 0.8333, 0.3333, 0.0613], ["C", 0.0, 0.6667, 0.0613], ["C", 0.0, 0.1667, 0.0613], ["Si", 0.1667, 0.5, 0.0982], ["Si", 0.3333, 0.8333, 0.0982], ["Si", 0.1667, 1.0, 0.0982], ["Si", 0.3333, 0.3333, 0.0982], ["Si", 0.5, 0.6667, 0.0982], ["Si", 0.5, 0.1667, 0.0982], ["Si", 0.6667, 0.5, 0.0982], ["Si", 0.8333, 0.8333, 0.0982], ["Si", 0.6667, 1.0, 0.0982], ["Si", 0.8333, 0.3333, 0.0982], ["Si", 0.0, 0.6667, 0.0982], ["Si", 0.0, 0.1667, 0.0982], ["C", 0.1667, 0.6667, 0.1105], ["C", 0.3333, 0.0, 0.1105], ["C", 0.1667, 0.1667, 0.1105], ["C", 0.3333, 0.5, 0.1105], ["C", 0.5, 0.8333, 0.1105], ["C", 0.5, 0.3333, 0.1105], ["C", 0.6667, 0.6667, 0.1105], ["C", 0.8333, 0.0, 0.1105], ["C", 0.6667, 0.1667, 0.1105], ["C", 0.8333, 0.5, 0.1105], ["C", 0.0, 0.8333, 0.1105], ["C", 0.0, 0.3333, 0.1105], ["Si", 0.1667, 0.6667, 0.1474], ["Si", 0.3333, 0.0, 0.1474], ["Si", 0.1667, 0.1667, 0.1474], ["Si", 0.3333, 0.5, 0.1474], ["Si", 0.5, 0.8333, 0.1474], ["Si", 0.5, 0.3333, 0.1474], ["Si", 0.6667, 0.6667, 0.1474], ["Si", 0.8333, 0.0, 0.1474], ["Si", 0.6667, 0.1667, 0.1474], ["Si", 0.8333, 0.5, 0.1474], ["Si", 0.0, 0.8333, 0.1474], ["Si", 0.0, 0.3333, 0.1474], ["C", 1.0, 0.5, 0.1595], ["C", 0.1667, 0.8333, 0.1595], ["C", 0.0, 0.0, 0.1595], ["C", 0.1667, 0.3333, 0.1595], ["C", 0.3333, 0.6667, 0.1595], ["C", 0.3333, 0.1667, 0.1595], ["C", 0.5, 0.5, 0.1595], ["C", 0.6667, 0.8333, 0.1595], ["C", 0.5, 1.0, 0.1595], ["C", 0.6667, 0.3333, 0.1595], ["C", 0.8333, 0.6667, 0.1595], ["C", 0.8333, 0.1667, 0.1595], ["Si", 1.0, 0.5, 0.1965], ["Si", 0.1667, 0.8333, 0.1965], ["Si", 0.0, 0.0, 0.1965], ["Si", 0.1667, 0.3333, 0.1965], ["Si", 0.3333, 0.6667, 0.1965], ["Si", 0.3333, 0.1667, 0.1965], ["Si", 0.5, 0.5, 0.1965], ["Si", 0.6667, 0.8333, 0.1965], ["Si", 0.5, 1.0, 0.1965], ["Si", 0.6667, 0.3333, 0.1965], ["Si", 0.8333, 0.6667, 0.1965], ["Si", 0.8333, 0.1667, 0.1965], ["C", 0.1667, 0.6667, 0.2088], ["C", 0.3333, 0.0, 0.2088], ["C", 0.1667, 0.1667, 0.2088], ["C", 0.3333, 0.5, 0.2088], ["C", 0.5, 0.8333, 0.2088], ["C", 0.5, 0.3333, 0.2088], ["C", 0.6667, 0.6667, 0.2088], ["C", 0.8333, 0.0, 0.2088], ["C", 0.6667, 0.1667, 0.2088], ["C", 0.8333, 0.5, 0.2088], ["C", 0.0, 0.8333, 0.2088], ["C", 0.0, 0.3333, 0.2088], ["H", 0.1667, 0.6667, 0.2297], ["H", 0.3333, 0.0, 0.2297], ["H", 0.1667, 0.1667, 0.2297], ["H", 0.3333, 0.5, 0.2297], ["H", 0.5, 0.8333, 0.2297], ["H", 0.5, 0.3333, 0.2297], ["H", 0.6667, 0.6667, 0.2297], ["H", 0.8333, 0.0, 0.2297], ["H", 0.6667, 0.1667, 0.2297], ["H", 0.8333, 0.5, 0.2297], ["H", 0.0, 0.8333, 0.2297], ["H", 0.0, 0.3333, 0.2297], ["Ba", 0.1772, 0.6416, 0.9317], ["Hf", 0.3292, 0.6492, 0.7184], ["O", 0.8956, 0.9179, 0.7688], ["Ba", 0.634, 0.9797, 0.9319], ["O", 0.0015, 0.8424, 0.6585], ["Ba", 0.4285, 0.4756, 0.8193], ["Ba", 0.0565, 0.008, 0.8706], ["O", 0.2731, 0.4684, 0.6257], ["O", 0.6258, 0.2938, 0.9693], ["O", 0.23, 0.648, 0.7506], ["O", 0.1664, 0.5321, 0.6961], ["O", 0.755, 0.2279, 0.7112], ["O", 0.5041, 0.4829, 0.5661], ["Ba", 0.8875, 0.8275, 0.6016], ["O", 0.0303, 0.7735, 0.8922], ["O", 0.9981, 0.1442, 0.6534], ["Ba", 0.6968, 0.3402, 0.7936], ["O", 0.9435, 0.4679, 0.5652], ["Ba", 0.0464, 0.219, 0.9314], ["O", 0.1455, 0.8118, 0.5684], ["Ba", 0.609, 0.7952, 0.8708], ["O", 0.5236, 0.3702, 0.6752], ["O", 0.801, 0.9038, 0.6939], ["Hf", 0.6752, 0.0264, 0.5902], ["O", 0.1987, 0.3688, 0.9685], ["Ba", 0.1677, 0.2188, 0.6028], ["O", 0.001, 0.4021, 0.9049], ["O", 0.2858, 0.0067, 0.851], ["O", 0.9282, 0.8328, 0.8255], ["O", 0.4769, 0.0503, 0.8003], ["Ba", 0.5032, 0.6264, 0.6023], ["Ba", 0.7262, 0.6305, 0.6739], ["O", 0.6165, 0.1505, 0.6155], ["O", 0.4352, 0.5412, 0.7199], ["O", 0.8965, 0.4296, 0.8321], ["O", 0.6698, 0.8558, 0.5675], ["O", 0.8214, 0.1646, 0.9663], ["O", 0.9348, 0.2982, 0.7719], ["Ba", 0.3717, 0.9392, 0.7543], ["Ba", 0.4699, 0.2793, 0.8766], ["O", 0.7884, 0.6255, 0.9673], ["Ba", 0.3033, 0.2857, 0.7434], ["O", 0.5021, 0.2849, 0.8272], ["Ba", 0.9093, 0.8247, 0.9346], ["Ba", 0.8007, 0.4088, 0.9348], ["O", 0.3424, 0.212, 0.9684], ["O", 0.7055, 0.9988, 0.8321], ["Hf", 0.6064, 0.2834, 0.7039], ["Ba", 0.6664, 0.6398, 0.749], ["O", 0.173, 0.8415, 0.965], ["Ba", 0.0939, 0.5391, 0.7964], ["Ba", 0.7146, 0.0525, 0.6617], ["O", 0.6489, 0.4681, 0.6257], ["Ba", 0.1355, 0.5547, 0.5965], ["O", 0.0043, 0.0085, 0.5681], ["Ba", 0.3223, 0.9764, 0.5986], ["Ba", 0.9415, 0.1208, 0.8039], ["Ba", 0.7734, 0.0325, 0.7372], ["Hf", 0.9828, 0.8288, 0.7895], ["Ba", 0.8413, 0.6098, 0.8551], ["O", 0.6957, 0.9141, 0.6189], ["Hf", 0.5348, 0.2706, 0.6423], ["O", 0.3327, 0.1575, 0.6342], ["O", 0.3485, 0.6813, 0.5679], ["O", 0.0101, 0.0167, 0.9671], ["O", 0.8289, 0.1674, 0.5675], ["O", 0.8162, 0.6539, 0.5667], ["O", 0.627, 0.2056, 0.9024], ["O", 0.5867, 0.5545, 0.8632], ["Ba", 0.4605, 0.5172, 0.9519], ["O", 0.1948, 0.9605, 0.787], ["O", 0.584, 0.8796, 0.7731], ["Hf", 0.5384, 0.9083, 0.8086], ["O", 0.2044, 0.2018, 0.82], ["O", 0.514, 0.0069, 0.5664], ["O", 0.235, 0.1713, 0.9047], ["O", 0.4129, 0.7922, 0.9015], ["Hf", 0.3234, 0.1014, 0.8176], ["Ba", 0.6766, 0.3834, 0.5809], ["O", 0.8231, 0.9732, 0.9014], ["O", 0.3566, 0.674, 0.9677], ["O", 0.3891, 0.7277, 0.8253], ["O", 0.4282, 0.8546, 0.7081], ["O", 0.5103, 0.4332, 0.7758], ["O", 0.1583, 0.1005, 0.7001], ["O", 0.4453, 0.1703, 0.7273], ["O", 0.3489, 0.1701, 0.5683], ["Ba", 0.2521, 0.3727, 0.6699], ["O", 0.7357, 0.4924, 0.7145], ["Ba", 0.8285, 0.24, 0.8709], ["Ba", 0.3409, 0.0637, 0.9333], ["Ba", 0.2874, 0.9596, 0.6827], ["O", 0.6623, 0.8124, 0.9667], ["O", 0.1616, 0.3627, 0.5668], ["Hf", 0.9927, 0.999, 0.6768], ["Ba", 0.2378, 0.7602, 0.867], ["Ba", 0.9579, 0.4691, 0.7302], ["O", 0.5502, 0.1475, 0.6711], ["O", 0.9156, 0.6284, 0.7779], ["O", 0.0012, 0.5015, 0.9678]]}, "structure_after_r2scan": {"lattice_angstrom": [[9.228, 5.328, 0.0], [-9.228, 5.328, 0.0], [0.0, 0.0, 51.259]], "sites_fractional": [["Si", 0.9926, 0.495, 0.535], ["Si", 0.1586, 0.8264, 0.537], ["Si", 0.0019, 0.0033, 0.5364], ["Si", 0.1673, 0.3395, 0.5358], ["Si", 0.3351, 0.6684, 0.5367], ["Si", 0.3344, 0.1629, 0.5364], ["Si", 0.4985, 0.4979, 0.5351], ["Si", 0.6667, 0.836, 0.5344], ["Si", 0.4998, 0.9973, 0.5343], ["Si", 0.6654, 0.3325, 0.5237], ["Si", 0.8277, 0.6675, 0.5352], ["Si", 0.8398, 0.17, 0.5343], ["C", 0.1638, 0.6634, 0.5239], ["C", 0.3306, 0.9952, 0.5237], ["C", 0.1697, 0.1698, 0.5239], ["C", 0.3348, 0.5023, 0.5229], ["C", 0.4995, 0.8334, 0.5222], ["C", 0.497, 0.3303, 0.5216], ["C", 0.6636, 0.6673, 0.5226], ["C", 0.8351, 0.0018, 0.5226], ["C", 0.6681, 0.1654, 0.522], ["C", 0.8313, 0.5024, 0.5212], ["C", 0.9974, 0.8332, 0.5234], ["C", 0.0, 0.3343, 0.5219], ["Si", 0.1666, 0.6659, 0.4866], ["Si", 0.3315, 0.9978, 0.4864], ["Si", 0.167, 0.1668, 0.4866], ["Si", 0.3336, 0.5011, 0.4862], ["Si", 0.4988, 0.8322, 0.4857], ["Si", 0.4976, 0.3327, 0.4845], ["Si", 0.6659, 0.6675, 0.4859], ["Si", 0.8346, 0.0004, 0.4859], ["Si", 0.667, 0.1648, 0.4844], ["Si", 0.8345, 0.5022, 0.4844], ["Si", 0.9995, 0.8337, 0.4864], ["Si", 0.0009, 0.3334, 0.4856], ["C", 0.1667, 0.5, 0.4733], ["C", 0.3333, 0.8333, 0.4733], ["C", 0.1667, 1.0, 0.4733], ["C", 0.3333, 0.3333, 0.4733], ["C", 0.5, 0.6667, 0.4733], ["C", 0.5, 0.1667, 0.4733], ["C", 0.6667, 0.5, 0.4733], ["C", 0.8333, 0.8333, 0.4733], ["C", 0.6667, 1.0, 0.4733], ["C", 0.8333, 0.3333, 0.4733], ["C", 0.0, 0.6667, 0.4733], ["C", 0.0, 0.1667, 0.4733], ["Si", 0.1667, 0.5, 0.4364], ["Si", 0.3333, 0.8333, 0.4364], ["Si", 0.1667, 1.0, 0.4364], ["Si", 0.3333, 0.3333, 0.4364], ["Si", 0.5, 0.6667, 0.4364], ["Si", 0.5, 0.1667, 0.4364], ["Si", 0.6667, 0.5, 0.4364], ["Si", 0.8333, 0.8333, 0.4364], ["Si", 0.6667, 1.0, 0.4364], ["Si", 0.8333, 0.3333, 0.4364], ["Si", 0.0, 0.6667, 0.4364], ["Si", 0.0, 0.1667, 0.4364], ["C", 0.1667, 0.6667, 0.4241], ["C", 0.3333, 0.0, 0.4241], ["C", 0.1667, 0.1667, 0.4241], ["C", 0.3333, 0.5, 0.4241], ["C", 0.5, 0.8333, 0.4241], ["C", 0.5, 0.3333, 0.4241], ["C", 0.6667, 0.6667, 0.4241], ["C", 0.8333, 0.0, 0.4241], ["C", 0.6667, 0.1667, 0.4241], ["C", 0.8333, 0.5, 0.4241], ["C", 0.0, 0.8333, 0.4241], ["C", 0.0, 0.3333, 0.4241], ["Si", 0.1667, 0.6667, 0.3873], ["Si", 0.3333, 0.0, 0.3873], ["Si", 0.1667, 0.1667, 0.3873], ["Si", 0.3333, 0.5, 0.3873], ["Si", 0.5, 0.8333, 0.3873], ["Si", 0.5, 0.3333, 0.3873], ["Si", 0.6667, 0.6667, 0.3873], ["Si", 0.8333, 0.0, 0.3873], ["Si", 0.6667, 0.1667, 0.3873], ["Si", 0.8333, 0.5, 0.3873], ["Si", 0.0, 0.8333, 0.3873], ["Si", 0.0, 0.3333, 0.3873], ["C", 1.0, 0.5, 0.3751], ["C", 0.1667, 0.8333, 0.3751], ["C", 0.0, 0.0, 0.3751], ["C", 0.1667, 0.3333, 0.3751], ["C", 0.3333, 0.6667, 0.3751], ["C", 0.3333, 0.1667, 0.3751], ["C", 0.5, 0.5, 0.3751], ["C", 0.6667, 0.8333, 0.3751], ["C", 0.5, 1.0, 0.3751], ["C", 0.6667, 0.3333, 0.3751], ["C", 0.8333, 0.6667, 0.3751], ["C", 0.8333, 0.1667, 0.3751], ["Si", 1.0, 0.5, 0.3381], ["Si", 0.1667, 0.8333, 0.3381], ["Si", 0.0, 0.0, 0.3381], ["Si", 0.1667, 0.3333, 0.3381], ["Si", 0.3333, 0.6667, 0.3381], ["Si", 0.3333, 0.1667, 0.3381], ["Si", 0.5, 0.5, 0.3381], ["Si", 0.6667, 0.8333, 0.3381], ["Si", 0.5, 1.0, 0.3381], ["Si", 0.6667, 0.3333, 0.3381], ["Si", 0.8333, 0.6667, 0.3381], ["Si", 0.8333, 0.1667, 0.3381], ["C", 0.1667, 0.6667, 0.3258], ["C", 0.3333, 0.0, 0.3258], ["C", 0.1667, 0.1667, 0.3258], ["C", 0.3333, 0.5, 0.3258], ["C", 0.5, 0.8333, 0.3258], ["C", 0.5, 0.3333, 0.3258], ["C", 0.6667, 0.6667, 0.3258], ["C", 0.8333, 0.0, 0.3258], ["C", 0.6667, 0.1667, 0.3258], ["C", 0.8333, 0.5, 0.3258], ["C", 0.0, 0.8333, 0.3258], ["C", 0.0, 0.3333, 0.3258], ["H", 0.1667, 0.6667, 0.305], ["H", 0.3333, 0.0, 0.305], ["H", 0.1667, 0.1667, 0.305], ["H", 0.3333, 0.5, 0.305], ["H", 0.5, 0.8333, 0.305], ["H", 0.5, 0.3333, 0.305], ["H", 0.6667, 0.6667, 0.305], ["H", 0.8333, 0.0, 0.305], ["H", 0.6667, 0.1667, 0.305], ["H", 0.8333, 0.5, 0.305], ["H", 0.0, 0.8333, 0.305], ["H", 0.0, 0.3333, 0.305], ["Si", 0.9986, 0.501, 0.9989], ["Si", 0.1636, 0.8314, 0.9972], ["Si", 0.9971, 0.0008, 0.9982], ["Si", 0.1682, 0.3396, 0.9984], ["Si", 0.3335, 0.672, 0.9994], ["Si", 0.3272, 0.1758, 0.9987], ["Si", 0.4992, 0.5004, 0.01], ["Si", 0.6676, 0.8345, 0.9991], ["Si", 0.4997, 0.0023, 0.0072], ["Si", 0.6586, 0.3274, 0.9989], ["Si", 0.8236, 0.656, 0.9979], ["Si", 0.8337, 0.1676, 0.9975], ["C", 0.1664, 0.6686, 0.0116], ["C", 0.3307, 0.0037, 0.0105], ["C", 0.1621, 0.1687, 0.0119], ["C", 0.3335, 0.5044, 0.0129], ["C", 0.5006, 0.8353, 0.0126], ["C", 0.4973, 0.3325, 0.0133], ["C", 0.6666, 0.6685, 0.013], ["C", 0.8315, 0.0007, 0.0114], ["C", 0.6679, 0.1678, 0.0126], ["C", 0.828, 0.4949, 0.0115], ["C", 0.9953, 0.8296, 0.01], ["C", 0.9993, 0.3343, 0.0112], ["Si", 0.1661, 0.6672, 0.0483], ["Si", 0.3315, 0.0, 0.049], ["Si", 0.1648, 0.1668, 0.0484], ["Si", 0.3316, 0.5002, 0.05], ["Si", 0.5005, 0.8337, 0.0497], ["Si", 0.4997, 0.3323, 0.0501], ["Si", 0.6685, 0.6683, 0.05], ["Si", 0.8335, 0.0008, 0.0482], ["Si", 0.6687, 0.1676, 0.0495], ["Si", 0.8328, 0.4991, 0.0483], ["Si", 0.9989, 0.8315, 0.0476], ["Si", 0.9997, 0.3324, 0.0481], ["C", 0.1667, 0.5, 0.0613], ["C", 0.3333, 0.8333, 0.0613], ["C", 0.1667, 1.0, 0.0613], ["C", 0.3333, 0.3333, 0.0613], ["C", 0.5, 0.6667, 0.0613], ["C", 0.5, 0.1667, 0.0613], ["C", 0.6667, 0.5, 0.0613], ["C", 0.8333, 0.8333, 0.0613], ["C", 0.6667, 1.0, 0.0613], ["C", 0.8333, 0.3333, 0.0613], ["C", 0.0, 0.6667, 0.0613], ["C", 0.0, 0.1667, 0.0613], ["Si", 0.1667, 0.5, 0.0982], ["Si", 0.3333, 0.8333, 0.0982], ["Si", 0.1667, 1.0, 0.0982], ["Si", 0.3333, 0.3333, 0.0982], ["Si", 0.5, 0.6667, 0.0982], ["Si", 0.5, 0.1667, 0.0982], ["Si", 0.6667, 0.5, 0.0982], ["Si", 0.8333, 0.8333, 0.0982], ["Si", 0.6667, 1.0, 0.0982], ["Si", 0.8333, 0.3333, 0.0982], ["Si", 0.0, 0.6667, 0.0982], ["Si", 0.0, 0.1667, 0.0982], ["C", 0.1667, 0.6667, 0.1105], ["C", 0.3333, 0.0, 0.1105], ["C", 0.1667, 0.1667, 0.1105], ["C", 0.3333, 0.5, 0.1105], ["C", 0.5, 0.8333, 0.1105], ["C", 0.5, 0.3333, 0.1105], ["C", 0.6667, 0.6667, 0.1105], ["C", 0.8333, 0.0, 0.1105], ["C", 0.6667, 0.1667, 0.1105], ["C", 0.8333, 0.5, 0.1105], ["C", 0.0, 0.8333, 0.1105], ["C", 0.0, 0.3333, 0.1105], ["Si", 0.1667, 0.6667, 0.1474], ["Si", 0.3333, 0.0, 0.1474], ["Si", 0.1667, 0.1667, 0.1474], ["Si", 0.3333, 0.5, 0.1474], ["Si", 0.5, 0.8333, 0.1474], ["Si", 0.5, 0.3333, 0.1474], ["Si", 0.6667, 0.6667, 0.1474], ["Si", 0.8333, 0.0, 0.1474], ["Si", 0.6667, 0.1667, 0.1474], ["Si", 0.8333, 0.5, 0.1474], ["Si", 0.0, 0.8333, 0.1474], ["Si", 0.0, 0.3333, 0.1474], ["C", 1.0, 0.5, 0.1595], ["C", 0.1667, 0.8333, 0.1595], ["C", 0.0, 0.0, 0.1595], ["C", 0.1667, 0.3333, 0.1595], ["C", 0.3333, 0.6667, 0.1595], ["C", 0.3333, 0.1667, 0.1595], ["C", 0.5, 0.5, 0.1595], ["C", 0.6667, 0.8333, 0.1595], ["C", 0.5, 1.0, 0.1595], ["C", 0.6667, 0.3333, 0.1595], ["C", 0.8333, 0.6667, 0.1595], ["C", 0.8333, 0.1667, 0.1595], ["Si", 1.0, 0.5, 0.1965], ["Si", 0.1667, 0.8333, 0.1965], ["Si", 0.0, 0.0, 0.1965], ["Si", 0.1667, 0.3333, 0.1965], ["Si", 0.3333, 0.6667, 0.1965], ["Si", 0.3333, 0.1667, 0.1965], ["Si", 0.5, 0.5, 0.1965], ["Si", 0.6667, 0.8333, 0.1965], ["Si", 0.5, 1.0, 0.1965], ["Si", 0.6667, 0.3333, 0.1965], ["Si", 0.8333, 0.6667, 0.1965], ["Si", 0.8333, 0.1667, 0.1965], ["C", 0.1667, 0.6667, 0.2088], ["C", 0.3333, 0.0, 0.2088], ["C", 0.1667, 0.1667, 0.2088], ["C", 0.3333, 0.5, 0.2088], ["C", 0.5, 0.8333, 0.2088], ["C", 0.5, 0.3333, 0.2088], ["C", 0.6667, 0.6667, 0.2088], ["C", 0.8333, 0.0, 0.2088], ["C", 0.6667, 0.1667, 0.2088], ["C", 0.8333, 0.5, 0.2088], ["C", 0.0, 0.8333, 0.2088], ["C", 0.0, 0.3333, 0.2088], ["H", 0.1667, 0.6667, 0.2297], ["H", 0.3333, 0.0, 0.2297], ["H", 0.1667, 0.1667, 0.2297], ["H", 0.3333, 0.5, 0.2297], ["H", 0.5, 0.8333, 0.2297], ["H", 0.5, 0.3333, 0.2297], ["H", 0.6667, 0.6667, 0.2297], ["H", 0.8333, 0.0, 0.2297], ["H", 0.6667, 0.1667, 0.2297], ["H", 0.8333, 0.5, 0.2297], ["H", 0.0, 0.8333, 0.2297], ["H", 0.0, 0.3333, 0.2297], ["Ba", 0.1795, 0.6213, 0.9317], ["Hf", 0.3785, 0.6226, 0.7194], ["O", 0.9392, 0.8825, 0.7703], ["Ba", 0.6701, 0.9715, 0.9306], ["O", 0.059, 0.8232, 0.659], ["Ba", 0.477, 0.449, 0.8199], ["Ba", 0.0856, 0.9683, 0.8714], ["O", 0.2999, 0.4664, 0.6255], ["O", 0.6209, 0.2914, 0.9686], ["O", 0.2797, 0.6188, 0.7518], ["O", 0.2153, 0.5033, 0.6976], ["O", 0.8048, 0.2029, 0.7094], ["O", 0.501, 0.4738, 0.566], ["Ba", 0.9245, 0.8243, 0.6002], ["O", 0.0622, 0.7364, 0.8924], ["O", 0.0468, 0.1208, 0.6523], ["Ba", 0.7414, 0.3104, 0.7939], ["O", 0.9524, 0.4761, 0.5655], ["Ba", 0.0839, 0.203, 0.9319], ["O", 0.1452, 0.8181, 0.5687], ["Ba", 0.646, 0.7636, 0.8721], ["O", 0.5678, 0.3484, 0.6771], ["O", 0.852, 0.8856, 0.6928], ["Hf", 0.6929, 0.0218, 0.5889], ["O", 0.1999, 0.3769, 0.9678], ["Ba", 0.2017, 0.2222, 0.6003], ["O", 0.0153, 0.3755, 0.9053], ["O", 0.3244, 0.981, 0.8518], ["O", 0.9687, 0.789, 0.8269], ["O", 0.5219, 0.0243, 0.8017], ["Ba", 0.5236, 0.6346, 0.6006], ["Ba", 0.7734, 0.6083, 0.674], ["O", 0.6379, 0.1416, 0.6152], ["O", 0.4906, 0.5214, 0.7205], ["O", 0.9418, 0.3942, 0.8312], ["O", 0.6698, 0.851, 0.5663], ["O", 0.8221, 0.1684, 0.9662], ["O", 0.9776, 0.2616, 0.7705], ["Ba", 0.4168, 0.9109, 0.7554], ["Ba", 0.4909, 0.2474, 0.8787], ["O", 0.7843, 0.6274, 0.9671], ["Ba", 0.3571, 0.2643, 0.7424], ["O", 0.5485, 0.2591, 0.8288], ["Ba", 0.9532, 0.8124, 0.9359], ["Ba", 0.8099, 0.3789, 0.9351], ["O", 0.3281, 0.201, 0.968], ["O", 0.7492, 0.9692, 0.8328], ["Hf", 0.6541, 0.259, 0.7038], ["Ba", 0.7211, 0.6153, 0.7491], ["O", 0.1756, 0.8404, 0.9655], ["Ba", 0.1411, 0.5077, 0.7971], ["Ba", 0.7681, 0.041, 0.6614], ["O", 0.7013, 0.456, 0.6285], ["Ba", 0.1376, 0.5355, 0.5977], ["O", 0.0047, 0.0108, 0.568], ["Ba", 0.3379, 0.9694, 0.5983], ["Ba", 0.985, 0.0905, 0.804], ["Ba", 0.8232, 0.0105, 0.7372], ["Hf", 0.0272, 0.794, 0.7909], ["Ba", 0.8777, 0.5653, 0.8573], ["O", 0.726, 0.9146, 0.6175], ["Hf", 0.5759, 0.2541, 0.6426], ["O", 0.3755, 0.1665, 0.6333], ["O", 0.3472, 0.6801, 0.5684], ["O", 0.9949, 0.0055, 0.9669], ["O", 0.836, 0.1723, 0.5666], ["O", 0.8103, 0.6492, 0.5666], ["O", 0.6486, 0.1734, 0.9025], ["O", 0.6268, 0.5244, 0.8663], ["Ba", 0.4831, 0.5583, 0.9496], ["O", 0.2387, 0.9279, 0.7889], ["O", 0.6324, 0.8616, 0.7739], ["Hf", 0.5825, 0.8813, 0.8095], ["O", 0.2526, 0.1793, 0.8192], ["O", 0.527, 0.0095, 0.5662], ["O", 0.256, 0.1281, 0.9063], ["O", 0.4431, 0.7426, 0.904], ["Hf", 0.3694, 0.0761, 0.8186], ["Ba", 0.6863, 0.3797, 0.5812], ["O", 0.858, 0.9541, 0.9006], ["O", 0.357, 0.6833, 0.9684], ["O", 0.4314, 0.7004, 0.826], ["O", 0.4707, 0.8273, 0.7092], ["O", 0.5612, 0.4091, 0.7764], ["O", 0.2067, 0.0797, 0.7004], ["O", 0.4994, 0.1453, 0.7284], ["O", 0.3567, 0.1645, 0.5678], ["Ba", 0.3004, 0.3539, 0.6679], ["O", 0.7865, 0.4673, 0.7148], ["Ba", 0.8557, 0.206, 0.871], ["Ba", 0.3835, 0.0619, 0.9399], ["Ba", 0.3341, 0.9321, 0.684], ["O", 0.6555, 0.8112, 0.968], ["O", 0.1616, 0.3584, 0.5668], ["Hf", 0.0449, 0.979, 0.6763], ["Ba", 0.281, 0.736, 0.8681], ["Ba", 0.0052, 0.4415, 0.7308], ["O", 0.5886, 0.1228, 0.6708], ["O", 0.9647, 0.5976, 0.7778], ["O", 0.0015, 0.5121, 0.9678]]}, "definitions": "The barrier for holes is the channel's valence edge less the insulator's, and that for electrons is the insulator's conduction edge less the channel's. By our own rule, the glass's valence edge passes over one filled level for every 20 anions, which in oxides usually puts it 0.2 to 0.7 eV under the highest, and with nitrogen can put it further. Its conduction edge passes over up to as many empty levels that are spread over fewer than ten atoms.", "run_times": ["r²SCAN and HSE06 on the channel's crystal (8 atoms): 8 s on 16 vCPUs (Intel Xeon).", "melt, quench and vibrations of the glass with PET-MAD, 6 runs (88 atoms): 1,099 to 1,543 s each on 4 vCPUs (AMD EPYC, Intel Xeon).", "r²SCAN relaxation of the glass in the DFT code, 6 runs (88 atoms): 592 to 990 s each on 16 vCPUs (AMD EPYC).", "levels of the glass in the DFT code, once with HSE06 and twice with dielectric-dependent PBE0, 6 runs (88 atoms): 307 to 771 s each on 16 vCPUs (AMD EPYC, Intel Xeon).", "melt and quench of the insulator on the channel with PET-MAD, 10 runs (268 atoms): 663 to 1,991 s each on 16 vCPUs (AMD EPYC, Intel Xeon).", "r²SCAN relaxation of the stack in the DFT code, 10 runs (364 atoms): 347 to 569 s each on 16 vCPUs (AMD EPYC, Intel Xeon)."]}